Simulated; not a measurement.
{"formula": "HgAs2", "space_group": "C2/m", "property": "phonon spectrum", "method": {"name": "harmonic phonons by finite displacements in r²SCAN+rVV10", "program": "Our DFT code for the forces and phonopy 4.13 for the interpolation, with our own scripts for the force constants and sums", "known_error": "In our tests of r²SCAN, 11 of 136 crystals with a measured structure had an imaginary mode, and in 7 crystals whose lowest mode was at 20i to 73i cm⁻¹, VASP's lay within 9 cm⁻¹ of it."}, "notes": ["The force constants are from frozen waves at 6 distinct wavevectors, on a superlattice that is at least 7 Å across. The softest waves were calculated again with more k-points.", "The electrons are smeared by 0.15 eV, which weakens any anomaly that comes from the Fermi surface.", "The zone's boundary is listed only where a wave doubles the cell.", "In a metal an imaginary mode can depend on the functional: in our test on a compound without moments, one of about 70i cm⁻¹ in r²SCAN was a real 75 in PBEsol.", "The k-points can move a metal's low modes far: in our tests a denser mesh raised one by half in one metal, and made a large imaginary one real in another.", "The dispersion's lines are in the reciprocal axes of the conventional cell, and run from Γ up to the wave that doubles the primitive cell. A point with * is interpolated, which is least sure for the lowest branches, and can make a real mode imaginary. On a superlattice under 10 Å across, a low mode with * can be off by half or more, as one was in our test of HfVGe.", "A negative frequency is an imaginary one.", "Wavevectors q are in the reciprocal axes of the conventional cell.", "The values leave out spin–orbit coupling."], "caution": "Some of these results are doubtful; see the notes after them.", "structure": {"cell": {"a": 11.169, "b": 3.526, "c": 4.383, "beta": 112.46}, "sites": [["Hg", "2a", 0, 0, 0], ["As", "4i", 0.1919, 0, 0.8076]], "relaxed_in": "r²SCAN+rVV10", "starting_structure": "a calculated one from the Alexandria database"}, "values": {"has_imaginary_modes": true, "most_imaginary_frequency_cm-1": -18, "most_imaginary_at": "q = (0, 0, 1/2)", "highest_frequency_cm-1": 282, "optical_frequencies_at_gamma_cm-1": [72, 72, 178, 196, 241, 279], "frequencies_at_zone_boundary_cm-1": {"q = (0, 0, 1/2)": [-18, 23, 48, 72, 89, 172, 199, 243, 275], "q = (1, 0, 0)": [18, 27, 55, 61, 89, 149, 215, 245, 281], "q = (1/2, 1/2, 0)": [22, 35, 71, 89, 101, 159, 206, 243, 248], "q = (1, 0, 1/2)": [25, 40, 55, 63, 76, 150, 218, 245, 282], "q = (1/2, 1/2, 1/2)": [27, 46, 69, 93, 105, 162, 209, 243, 250]}, "dispersion_cm-1": {"(ζ, 0, 0)": {"ζ = 0": [0, 0, 0, 72, 72, 178, 196, 241, 279], "ζ = 1/4*": [10, 12, 29, 70, 71, 173, 201, 242, 279], "ζ = 1/2*": [17, 21, 53, 63, 71, 163, 208, 243, 280], "ζ = 3/4*": [19, 26, 57, 61, 81, 153, 213, 245, 281], "ζ = 1": [18, 27, 55, 61, 89, 149, 215, 245, 281]}, "(0, ζ, 0)": {"ζ = 0": [0, 0, 0, 72, 72, 178, 196, 241, 279], "ζ = 1/6*": [-7, 22, 31, 71, 84, 175, 198, 243, 270], "ζ = 1/4*": [9, 32, 37, 72, 96, 172, 199, 244, 262], "ζ = 1/2*": [28, 40, 62, 95, 97, 160, 206, 244, 247], "ζ = 3/4*": [27, 47, 63, 73, 87, 151, 212, 248, 263], "ζ = 1": [18, 27, 55, 61, 89, 149, 215, 245, 281]}, "(0, 0, ζ)": {"ζ = 0": [0, 0, 0, 72, 72, 178, 196, 241, 279], "ζ = 1/8*": [-7, 9, 22, 72, 74, 177, 197, 242, 278], "ζ = 1/4*": [-12, 16, 38, 72, 79, 175, 198, 242, 277], "ζ = 3/8*": [-16, 21, 45, 72, 86, 173, 199, 243, 275], "ζ = 1/2": [-18, 23, 48, 72, 89, 172, 199, 243, 275]}}, "density_of_states": {"bin_width_cm-1": 20, "percent_of_modes": [2, 15, 11, 15, 8, 4, 0, 5, 6, 1, 10, 0, 16, 6, 1], "percent_imaginary": 0.3}, "mean_frequency_cm-1": null, "zero_point_energy_meV_per_atom": null, "vibrational_entropy_J_per_K_mol_atoms": null, "isochoric_heat_capacity_J_per_K_mol_atoms": null}, "ground_state": {"method": "r²SCAN+rVV10", "program": "our DFT code", "energy_above_hull_meV_per_atom": 55, "magnetic_order": "none"}, "notes_on_the_results": {"notes": ["There are imaginary modes at 1 of the 6 wavevectors that were calculated. The lowest calculated mode is 18i cm⁻¹ at q = (0, 0, 1/2). It has 54% of its kinetic energy on Hg and 46% on As, and moves the atoms mostly along b. So the crystal, as calculated, would probably distort at 0 K, unless zero-point motion prevents it. Heat can make such a structure stable, which harmonic phonons can't show.", "The sums over the modes don't count as values, since they need every mode to be real. With every imaginary mode, which is 0.3% of all, taken as a real one of the same size, the sums over the zone give a mean frequency of 129 cm⁻¹, a zero-point energy of 24.1 meV per atom, and at 298 K an entropy of 44.5 and a heat capacity of 23.8 J/(K·mol of atoms). The lowest gap in the spectrum runs from 107 to 149 cm⁻¹.", "The remaining notes are on the crystal's structure and ground state.", "Another structure of this formula, one built by analogy with a form of CdAs₂, in space group I4_122, lies 17 meV per atom below the crystal."]}, "run_times": {"this_property": ["Our DFT code, r²SCAN+rVV10 single point, 50 runs: from 18 s (3 atoms, 1,848 k-points) to 99 s (6 atoms, 2,240 k-points) on 16 vCPUs, summing to 31 min.", "phonopy, phonon spectrum and thermal properties from given force constants (3 atoms): 2 s on 4 vCPUs (AMD EPYC).", "phonopy, phonon density of states from given force constants (3 atoms): 2 s on 4 vCPUs (AMD EPYC).", "phonopy, phonon dispersion from given force constants (3 atoms): 2 s on 4 vCPUs (AMD EPYC).", "Together these used 8.3 vCPU-hours."]}}